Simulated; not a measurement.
{"formula": "IrGa", "space_group": "Pm-3m", "property": "Seebeck coefficient against doping and temperature", "of": {"carriers": "holes"}, "method": {"name": "Boltzmann equation at a constant relaxation time, on r²SCAN's bands with spin–orbit coupling", "program": "The DFT code and BoltzTraP2 26.3.1", "known_error": "In our tests on six undoped semimetals at 300 K, it had the wrong sign in four, and missed the measured coefficients by 9 to 177 μV/K. In later tests with the DFT code on ScAs and WSi₂, whose bands overlap by over 1 eV, it had the right signs, and missed their small coefficients by up to 7 μV/K. Our only test on a doped crystal whose bands overlap by over 0.1 eV in r²SCAN was Cu₃SbSe₄, which is really a semiconductor, and there it missed measured coefficients by up to 340 μV/K."}, "notes": ["Each mass is that of one parabolic band with as many holes and the same conductivity or Seebeck coefficient. Those are of the holes alone, and count the undoped crystal's own among them.", "While one sign of carrier conducts, the coefficient depends on how the relaxation time changes with energy, and not on its length. The second set of values has scattering in proportion to the density of states, which in doped crystals missed measurements by more, nearly always falling short, and sometimes had the wrong sign. Among undoped semimetals it had the measured sign in CoSi, NbP, NbAs, TaAs and ScAs, but on r²SCAN's bands not in Fe₂VAl.", "Doping only moves the Fermi level in the static crystal's bands, which is crude at 10²¹ per cm³. Phonon drag and polarons are left out, and whether the crystal can be so doped or so heated isn't calculated.", "The remaining notes are on the crystal's structure and ground state.", "A real form can lie above another if it is made at high pressure or temperature. DFT can also misrank two forms, as r²SCAN puts rutile above anatase, and hcp Co above bcc."], "caution": "Some of these results are doubtful; see the notes after them.", "structure": {"cell": {"a": 3.026}, "sites": [["Ir", "1a", 0, 0, 0], ["Ga", "1b", 0.5, 0.5, 0.5]], "relaxed_in": "r²SCAN", "starting_structure": "a measured one from the Crystallography Open Database"}, "values": {"net_doping_per_cm3": [1e+18, 1e+19, 1e+20, 1e+21], "seebeck_coefficient_microvolt_per_K": {"300 K": [0, 0, 0, 0], "600 K": [-3, -3, -3, -2], "900 K": [-7, -7, -7, -5]}, "seebeck_coefficient_with_scattering_by_density_of_states_microvolt_per_K": {"300 K": [14, 14, 14, 12], "600 K": [32, 32, 31, 27], "900 K": [47, 47, 46, 43]}, "conductivity_over_relaxation_time_1e18_per_ohm_m_s": {"300 K": [470, 470, 470, 470], "600 K": [470, 470, 470, 470], "900 K": [470, 470, 470, 470]}, "undoped_seebeck_coefficient_microvolt_per_K": {"300 K": 0, "600 K": -3, "900 K": -7}, "undoped_seebeck_coefficient_with_scattering_by_density_of_states_microvolt_per_K": {"300 K": 14, "600 K": 32, "900 K": 47}, "undoped_conductivity_over_relaxation_time_1e18_per_ohm_m_s": {"300 K": 470, "600 K": 470, "900 K": 470}, "undoped_carriers_of_each_sign_per_cm3": {"300 K": 2.1e+21, "600 K": 2.2e+21, "900 K": 2.4e+21}, "fermi_level_below_the_valence_band_top_eV": {"300 K": [0.53, 0.53, 0.54, 0.59], "600 K": [0.54, 0.54, 0.55, 0.6], "900 K": [0.57, 0.57, 0.57, 0.62]}, "conductivity_mass_in_electron_masses": {"300 K": [0.15, 0.15, 0.15, 0.17], "600 K": [0.16, 0.16, 0.16, 0.17], "900 K": [0.17, 0.17, 0.17, 0.19]}, "seebeck_mass_in_electron_masses": {"300 K": [0.52, 0.52, 0.51, 0.39], "600 K": [0.48, 0.47, 0.47, 0.37], "900 K": [0.45, 0.45, 0.44, 0.38]}, "highest_power_factor_over_relaxation_time_1e10_W_per_m_K2_s": {"300 K": 0.0055}, "doping_at_that_power_factor_per_cm3": {"300 K": 9e+20}, "seebeck_coefficient_at_that_power_factor_microvolt_per_K": {"300 K": 0}, "overlap_of_these_bands_eV": 0.79}, "ground_state": {"method": "r²SCAN", "program": "dft", "energy_above_hull_meV_per_atom": 11, "magnetic_order": "none"}, "notes_on_the_results": {"notes": ["The undoped crystal's own electrons and holes change the coefficient by 10 μV/K or more up to 10²¹ per cm³ at 300 K, up to 10²¹ at 600 K and up to 10²¹ at 900 K, and the second set's often at heavier doping and lower temperature too. Those values, of which some even have their sign reversed, hang on the overlap, and on giving electrons and holes the same relaxation time.", "The bands have an overlap of 0.79 eV, against an overlap of 0.96 eV without spin–orbit coupling. A narrow gap or an overlap can change much with the method, and these results with it.", "Within 0.3 eV of their top, the valence bands have maxima at a point near k = (0.5, 0.43, 0.29) (6 valleys). Here k is in the reciprocal axes of the conventional cell. Valleys with a barrier of under 15 meV between them count as one.", "BoltzTraP2 interpolated the bands from 790 k-points that symmetry leaves distinct, and misses further points in and around the overlap by about 6 meV.", "If the real crystal has a gap, even HSE06 may leave it too narrow or closed, since the structure was relaxed without one, which can move the bonds that set it.", "The undoped values hang on the overlap, and the coefficient above all on the assumption that electrons and holes have the same relaxation time. At 600 and 900 K the two sets disagree even in its sign, so the bands alone don't settle it.", "The highest power factor is sought among the dopings of 10¹⁷ to 10²¹ per cm³ that give the coefficient the carriers' own sign, and leave the Fermi level within 0.5 eV of the overlap. At 600 and 900 K there is no such doping. At 300 K its coefficient is under 100 μV/K in size, so the carriers' own conduction of heat would leave a poor thermoelectric.", "The remaining notes are on the crystal's structure and ground state.", "The crystal lies 11 meV per atom above another structure of this formula, one built by analogy with a form of ZrIr, in space group C2/m."]}, "run_times": {"this_property": ["r²SCAN+SOC single point with band energies, 4 runs (2 atoms, 2,048 k-points): from 7 s (bands at 60 k-points) to 11 s (bands at 246 k-points) on 4 vCPUs (AMD EPYC), summing to 37 s.", "BoltzTraP2, band interpolation and Boltzmann transport (2 atoms, 5 bands, 790 irreducible k-points): 68 s on 4 vCPUs (AMD EPYC).", "BoltzTraP2, band interpolation and search for valleys (2 atoms, 5 bands, 790 irreducible k-points): 58 s on 4 vCPUs (AMD EPYC).", "Together these used 11 vCPU-minutes."]}}